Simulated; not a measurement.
{"formula": "V2Pd8Al", "space_group": "C2/m", "property": "magnetic moments under pressure", "method": {"name": "r²SCAN, from cells of slightly less and more volume with the shape and atoms relaxed, at 0 K", "program": "dft", "known_error": "In our tests of r²SCAN on three strongly magnetic metals, the net moment's fall with pressure was within 12% of the measured one in two of them, but three times too small in YFe₂, and in 29 crystals whose d ln m/d ln V was 1 or more, another meta-GGA found no magnetic order in half, and typically differed by a factor of two in the rest."}, "notes": ["The remaining notes are on the crystal's structure and ground state.", "A non-collinear magnetic order, of which none was calculated, may be lower.", "r²SCAN can give a metal moments that are too large, or that the real one lacks, and can choose the wrong order."], "values": {"log_moment_slope_with_log_volume": 1.55, "hydrostatic_bulk_modulus_GPa": 174}, "structure": {"cell": {"a": 13.897, "b": 3.929, "c": 6.074, "beta": 104.47}, "sites": [["V", "4i", 0.2762, 0, 0.3545], ["Pd", "4i", 0.0963, 0, 0.458], ["Pd", "4i", 0.1787, 0, 0.9184], ["Pd", "4i", 0.3549, 0, 0.801], ["Pd", "4i", 0.4568, 0, 0.2621], ["Al", "2a", 0, 0, 0]], "relaxed_in": "r²SCAN", "starting_structure": "a calculated one from the Alexandria database"}, "ground_state": {"method": "r²SCAN", "program": "dft", "energy_above_hull_meV_per_atom": 49, "magnetic_order": "antiferromagnetic"}, "notes_on_the_results": {"notes": ["With 2% less and more volume (steps of 0.02 in ln V), and the shape and atoms relaxed, in the same magnetic order, the pressure changes by +3.67 and −3.30 GPa, which is a bulk modulus of 174 GPa. Each 1% of volume changes a by 0.32%, b by 0.36% and c by 0.31%, and the angles too.", "The integral of the spin density's size, which is 0.41 μB per atom, changes by −3.20% when squeezed and by +3.00% when stretched, so d ln m/d ln V is 1.55."]}, "run_times": {"this_property": ["r²SCAN relaxation in a fixed cell, 11 runs (22 atoms, 336 k-points, spin-polarised): from 65 s (1 step) to 8.7 min (3 steps) on 16 vCPUs, summing to 44 min."]}}